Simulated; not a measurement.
{"step": "MoO(NH3)Cl* → MoO(NH2)Cl* + H*", "face": "β-Mo₂N(001)", "about": "Part of a network of reactions for the thermal atomic layer deposition of Mo2N on itself. The slab was cut from the crystal at rev-vdW-DF2's lattice (a = 4.244, c = 7.987 Å), and is 10.3 Å thick, with its lowest 67% of atoms held and Mo and N outermost. In rev-vdW-DF2 it had the lowest surface energy of 12 endings with the film's own formula, of 8 low-index faces that aren't polar, each in its smallest cell. In rev-vdW-DF2's tests of this slab with Cl, CO and an adatom, a finer k-mesh than the energies' moved an energy of adsorption by up to 0.03 eV (1.3%), a wider cell (where the site was the same) by 0.01 eV (0.4%), and more held layers by 0.01 eV (0.6%), where the percentages are of those energies' mean size. In rev-vdW-DF2 3.5% of the bulk crystal's phonon modes are imaginary, down to 125i cm⁻¹, so it may distort, though this slab didn't. By that functional's static energies this ending would take up more N wherever the film is stable, so a lone fragment here binds to a face that would probably be partly covered. Vibrations are taken on a rigid slab, so by the reduced mass the stretch of a bond to one of its N, other than H's, can be a quarter or more too low. The film is taken to be this form of the crystal, though it may grow in another, or be amorphous.", "method": "Plane-wave PAW DFT in our DFT code. rev-vdW-DF2 made the structures and vibrations, from starts that learned potentials proposed, and r²SCAN+rVV10, optB88-vdW and RPBE are single points on those structures. optB88-vdW is close kin to rev-vdW-DF2, so their agreement shows little, and RPBE has no dispersion, so it binds large fragments too weakly. A star marks what is adsorbed. Each fragment is alone in its cell on a clean face, where a film that grows is crowded and rough. Energies are electronic, with no zero-point energy unless they say so. The slab is Mo72N36, with its lowest 72 atoms held, in a cell of 1.08 nm² by 27.5 Å, with a dipole correction. Its k-mesh is 2×2 shifted for structures and 3×3 shifted for energies, which are extrapolated from a Gaussian smearing of 0.2 eV. Each energy had a search for lower electronic states. rev-vdW-DF2's also tested for a magnet, and the other methods have spin only where it found one. Wavenumbers are with the slab held still, so by the reduced mass the stretch of a bond to one of its atoms is too low, by up to about half where that atom is much the lighter. Reactants and products are each at their lowest found, and apart, from runs that aren't among those timed here. Atoms count as bonded within 1.22 times the sum of their covalent radii plus 0.1 Å, and hollows of different stacking aren't told apart.", "search": "The learned potential PET-MAD began 18 scans and 40 guesses with the bonds half made, and refined the lowest, which it also tried at 24 other places. Another learned potential climbed from 32 copies of the lowest tops. DFT tried 3 of the lowest paths, and a lower one may exist. Moves between sites and conformers are taken to be faster than the step. One calculator jumped between all these structures, which is the likely cause of any warning on its trajectory's energy.", "known_errors": ["Against 15 barriers of small molecules on Ru, Rh, Ir and NiAl, derived from measurements (three are those of functionals that match molecular beams, one of them RPBE), the mean absolute error was 0.41 eV (46% of the mean size) in rev-vdW-DF2, 0.50 (55%) in r²SCAN+rVV10, 0.35 (39%) in optB88-vdW and 0.16 (18%) in RPBE. On average rev-vdW-DF2 put the 7 from the gas 0.56 eV (77%) too low, the 5 splittings on the surface 0.29 eV (31%) too low and the 3 recombinations 0.28 eV (22%) too high. In rev-vdW-DF2, 29 differences between them of over 0.2 eV (0.87 on average) were 58% off, and 86% had the right sign. So rev-vdW-DF2 missed our pass mark (0.2 eV and 25%, with differences under 50% off and 85% right in sign). RPBE met it. Trends between faces are barely tested. No measured case had a halogen, a precursor or a large ligand, or was on Mo or a silicide.", "In all 26 whole reactions that were checked against tabulated enthalpies (of metal halides, carbonyls and RuO₄), all four methods put the way from the gaseous precursor to the film too far uphill, by a mean 1.6 to 1.9 eV a molecule (47% to 57% of the mean size). Their spread doesn't show this error, and how it's shared among the steps is unknown.", "A random 162 steps were searched again on PET-MAD alone, about three times as hard and from another seed. In rev-vdW-DF2 its top was over 0.1 eV lower (about 14% of a typical barrier) in 24, and that much higher in 11. Only 10 of the lower ones were converged saddles that lead to the products, and those were at most 0.5 eV lower.", "As a test of the program alone, VASP made r²SCAN+rVV10 single points on the same structures for 1099 steps of smaller fragments without spin. Its barriers differed from our DFT code's by a mean 0.004 eV (0.6% of their mean size), and by at most 0.03."], "outcome": "The top is a saddle that was converged on DFT's forces, with a negative curvature along its mode. DFT relaxations from its two sides gave the structures before and after it. Those could stop at 0.05 eV/Å, so either may be a shelf and no true minimum.", "top_above_the_reactants_eV": {"rev-vdW-DF2": 1.12, "r²SCAN+rVV10": 1.15, "optB88-vdW": 1.15, "RPBE": 1.37, "range": "0.25 eV, 21% of their mean size (0.03 eV without RPBE)"}, "reaction_energy_eV": {"rev-vdW-DF2": -0.46, "r²SCAN+rVV10": -0.5, "optB88-vdW": -0.42, "RPBE": -0.17, "range": "0.33 eV, 85% of their mean size (0.08 eV without RPBE)", "signs": "agree"}, "rates": {"about": "By transition-state theory, at kT/h over the highest in free energy of the top and the two sides, with no tunnelling, diffusion or count of equivalent paths. Where two fragments meet, a constant is per site, and is to be multiplied by both coverages. The adsorbate's atoms vibrate harmonically on a rigid slab, with imaginary modes and those under 50 cm⁻¹ raised to that, which understates the entropy of what is loosely bound.", "°C": [200, 300, 400], "forward": {"rev-vdW-DF2_zero_point_change_to_the_top_eV": -0.18, "rev-vdW-DF2_prefactor_over_the_top_at_300_°C_per_s": "1.5e+12", "log10_rate_constant_per_s": {"rev-vdW-DF2": [2.1, 3.9, 5.2], "r²SCAN+rVV10": [1.8, 3.6, 4.9], "optB88-vdW": [1.9, 3.7, 5.0], "RPBE": [-0.5, 1.7, 3.3], "range": [2.6, 2.2, 1.9], "range_without_RPBE": [0.3, 0.3, 0.3]}}, "backward": {"rev-vdW-DF2_zero_point_change_to_the_top_eV": 0.02, "rev-vdW-DF2_prefactor_over_the_top_at_300_°C_per_s": "1.3e+13", "log10_rate_constant_per_s": {"rev-vdW-DF2": [-3.9, -0.9, 1.2], "r²SCAN+rVV10": [-4.7, -1.6, 0.6], "optB88-vdW": [-3.8, -0.8, 1.2], "RPBE": [-3.5, -0.6, 1.5], "range": [1.2, 1.0, 0.9], "range_without_RPBE": [0.9, 0.8, 0.6]}}}, "in_rev-vdW-DF2": {"apart": {"MoO(NH3)Cl*": "Mo to 4 Mo; Cl to 1 Mo; O to 1 Mo", "MoO(NH2)Cl*": "Mo to 4 Mo; Cl to 1 Mo; N to 1 Mo; O to 1 Mo", "H*": "H to 4 Mo"}, "along_the_path": {"before": {"eV_against_the_top_on_the_structures_mesh": -0.41, "parting_N3–H4_Å": 1.03, "bonded": "Mo to 4 Mo; Cl to 1 Mo; O to 1 Mo"}, "top": {"eV_against_the_top_on_the_structures_mesh": 0.0, "parting_N3–H4_Å": 1.33, "bonded": "Mo to 4 Mo; Cl to 1 Mo; N to 1 Mo; H to 1 Mo; O to 1 Mo"}, "after": {"eV_against_the_top_on_the_structures_mesh": -1.52, "parting_N3–H4_Å": 2.98, "bonded": "Mo to 4 Mo; Cl to 1 Mo; N to 1 Mo; H to 4 Mo; O to 1 Mo"}}, "at_the_top": {"bonds_to_the_slab_Å": {"Mo1–Mo(s)": [2.64, 2.67, 2.73, 2.83], "Cl2–Mo(s)": [2.53], "N3–Mo(s)": [2.28], "H4–Mo(s)": [1.9], "O7–Mo(s)": [2.02]}, "own_bonds_Å": {"Mo1–Cl2": 2.6, "Mo1–N3": 2.27, "N3–H4": 1.33, "N3–H5": 1.03, "N3–H6": 1.03, "Mo1–O7": 1.81}, "bader_charge_e": -0.89, "bader_charges_e": {"Mo1": 0.95, "Cl2": -0.62, "N3": -1.11, "H4": 0.06, "H5": 0.39, "H6": 0.38, "O7": -0.94}, "work_function_eV": {"clean": 4.15, "with_it": 4.03}, "d_band_centre_of_the_bonded_atoms_when_clean_eV": -0.3, "largest_move_of_a_slab_atom_Å": 0.17, "wavenumbers_cm-1": "1154i 88 98 119 145 173 190 222 257 306 397 411 456 592 725 907 1136 1422 1504 3320 3417", "structure_Å": "Mo1 0.00 0.00 1.51; Cl2 -1.95 1.53 2.28; N3 -1.54 -1.59 2.01; H4 -2.47 -2.18 1.27; H5 -2.21 -1.14 2.65; H6 -1.14 -2.42 2.46; O7 1.33 1.21 1.73; Mo(s) -1.56 -1.55 -0.27; Mo(s) 1.48 1.43 -0.28; Mo(s) -1.48 1.42 -0.20; Mo(s) 1.34 -1.54 -0.18"}}, "run_times": ["a search for a fragment's poses with the learned potential PET-MAD (115 atoms): 1,159 s on 16 vCPUs (AMD EPYC).", "a search for a step's saddles with the learned potential PET-MAD (115 atoms): 2,681 s on 16 vCPUs (AMD EPYC).", "rev-vdW-DF2 search for a saddle and its ends in our DFT code, with the learned potential PET-MAD choosing the steps (115 atoms): 1,717 s on 16 vCPUs (AMD EPYC).", "rev-vdW-DF2 relaxation of a slab in our DFT code (108 atoms): 56 s on 16 vCPUs (AMD EPYC).", "rev-vdW-DF2 single point on a slab in our DFT code, with a search for lower electronic states, 3 runs (108 to 115 atoms): 31 to 1,487 s each on 16 vCPUs (AMD EPYC, Intel Xeon).", "r²SCAN+rVV10 single point on a slab in our DFT code, with a search for lower electronic states, 2 runs (108 to 115 atoms): 227 to 259 s each on 16 vCPUs (AMD EPYC).", "optB88-vdW single point on a slab in our DFT code, with a search for lower electronic states, 2 runs (108 to 115 atoms): 80 to 95 s each on 16 vCPUs (Intel Xeon).", "RPBE single point on a slab in our DFT code, with a search for lower electronic states, 2 runs (108 to 115 atoms): 61 to 122 s each on 16 vCPUs (AMD EPYC, Intel Xeon).", "searches for saddles and their ends with a learned potential, and not DFT (115 atoms): 22 s on one shared H100.", "rev-vdW-DF2 force constants of an adsorbate by finite differences in our DFT code, 2 runs (115 atoms): 609 to 655 s each on 16 vCPUs (AMD EPYC, Intel Xeon)."]}